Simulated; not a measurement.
{"formula": "Rb2LiIrF6", "space_group": "Fm-3m", "property": "effective masses", "method": {"name": "r²SCAN without spin–orbit coupling or phonons, as the bare bands' conductivity masses, averaged over each edge's carriers at 300 K", "program": "The DFT code and BoltzTraP2 26.3.1"}, "notes": ["The distance to the next band is the least at one k-point, among the states within 0.1 eV of the edge.", "Spin–orbit coupling on its heavy atoms can change the masses markedly.", "The remaining notes are on the crystal's structure and ground state.", "In our tests on compounds of Rh, Ir, Pd, Pt or Au with oxygen or a halogen, the gap in r²SCAN was typically 30 to 50% narrower than HSE06's, which may itself be too wide.", "With spin–orbit coupling a gap in r²SCAN is usually too narrow, so it needn't be nearer the real one than the gap without."], "caution": "Some of these results are doubtful; see the notes after them.", "structure": {"cell": {"a": 8.245}, "sites": [["Rb", "8c", 0.25, 0.25, 0.25], ["Li", "4a", 0, 0, 0], ["Ir", "4b", 0.5, 0.5, 0.5], ["F", "24e", 0.2544, 0, 0]], "relaxed_in": "r²SCAN", "starting_structure": "a calculated one from the Materials Project"}, "values": {"electron_mass_mₑ": 3.0, "electron_density_of_states_mass_mₑ": 5.6, "effective_density_of_conduction_states_at_300_K_per_cm3": 3.3e+20, "conduction_bottom_at": "X", "distance_to_the_next_conduction_band_eV": 0.31, "hole_mass_mₑ": 8.0, "hole_density_of_states_mass_mₑ": 26, "effective_density_of_valence_states_at_300_K_per_cm3": 3.4e+21, "valence_top_at": "W", "distance_to_the_next_valence_band_eV": 0.0}, "ground_state": {"method": "r²SCAN", "program": "dft", "energy_above_hull_meV_per_atom": 8, "magnetic_order": "none"}, "notes_on_the_results": {"notes": ["The valence band comes within 0.02 eV of its top at X too."], "on_the_method": {"known_error": "We have no test on bands as narrow as its holes', whose masses depend strongly on the functional, and whose real carriers often hop as small polarons."}}, "run_times": {"this_property": ["r²SCAN single point with band energies, 4 runs (10 atoms, 4×4×4 k-mesh): from 6 s (bands at 1 k-point) to 15 s (bands at 100 k-points) on 4 vCPUs (Intel Xeon), summing to 38 s.", "r²SCAN single point with band energies, 2 runs (10 atoms, 4×4×4 k-mesh, bands at 320 k-points): 6 to 7 s each on 16 vCPUs.", "BoltzTraP2, band interpolation and Boltzmann transport (10 atoms, 5 bands, 116 irreducible k-points): 6 s on 4 vCPUs (AMD EPYC).", "Together these used 6.4 vCPU-minutes."]}}